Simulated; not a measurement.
{"formula": "Gd6NiTe2", "space_group": "P-62m", "property": "magnetic ground state among collinear orders", "method": {"name": "r²SCAN+rVV10", "program": "dft", "known_error": "On compounds whose moments are Gd's in our tests, it told rightly whether a magnet has a net moment or is an antiferromagnet in 74 of 88, and gave a net moment to 14 of the 68 antiferromagnets. Its competing phases and elements may have used one too. Put on one zero, their energies agreed within 0.13 meV per atom in nine of ten, but about one magnetic run in fifty ended in another state."}, "notes": ["The moments are spins alone, and a site's is that within a sphere whose radius is about 0.4 of its atom's shortest bond.", "A label such as Gd1 counts that element's sites, in the structure's order.", "The values with spin–orbit coupling rest on a further run, with no atom moved and the spins started along c. All the others leave it out."], "caution": "Some of these results are doubtful; see the notes after them.", "structure": {"cell": {"a": 8.378, "c": 3.992}, "sites": [["Gd", "3f", 0.4085, 0, 0], ["Gd", "3g", 0.7637, 0, 0.5], ["Ni", "1a", 0, 0, 0], ["Te", "2d", "1/3", "2/3", 0.5]], "relaxed_in": "r²SCAN+rVV10", "starting_structure": "a calculated one from the Open Quantum Materials Database"}, "values": {"magnetic_order": "ferromagnetic", "kind_of_order_is_decided_in_this_method": true, "net_moment_μB_per_formula_unit": 47.34, "magnetisation_T": 2.27, "site_moments_μB": {"Gd1": 7.44, "Gd2": 7.25, "Ni": -0.08, "Te": -0.06}, "spin_polarisation_at_fermi_level_percent": -5, "with_spin_orbit": {"sizes_of_spin_moments_μB": {"Gd": {"from": 7.22, "to": 7.43}}, "net_spin_moment_μB_per_formula_unit": 47.29}, "without_it_on_the_same_k_points": {"sizes_of_spin_moments_μB": {"Gd": {"from": 7.25, "to": 7.46}}, "net_spin_moment_μB_per_formula_unit": 47.5}, "list_of_orders": [{"order": "parallel spins", "energy_meV_per_magnetic_atom": 0}, {"order": "spins opposed in none of the Gd2–Gd2 pairs at 3.42 Å, 2/9 of the Gd1–Gd2 pairs at 3.58 Å and 2/3 of the Gd1–Gd1 pairs at 4.38 Å", "energy_meV_per_magnetic_atom": 34}, {"order": "spins opposed in none of the Gd2–Gd2 pairs at 3.42 Å, half of the Gd1–Gd2 pairs at 3.58 Å and 2/3 of the Gd1–Gd1 pairs at 4.38 Å", "energy_meV_per_magnetic_atom": 64}]}, "ground_state": {"method": "r²SCAN+rVV10", "program": "dft", "energy_above_hull_meV_per_atom": 0}, "notes_on_the_results": {"notes": ["By their coarse meshes of k-points, the list's energies can be several meV off.", "The polarisation is averaged over about 0.1 eV, and is negative since it favours the minority spin.", "The pairs that Te bridges at over 140° are Gd–Te–Gd at 6.15 Å (142°).", "This is the lowest state found from nine collinear starts. The list's distances and energies, per Gd, are from rougher runs with fewer k-points, on the structure relaxed from parallel spins. With the two compared states relaxed and with the full k-points, the best other state lies 29 meV per Gd higher. The list leaves out further states, from +64 up.", "r²SCAN+rVV10 can choose the wrong magnetic order in a metal."]}}